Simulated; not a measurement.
{"formula": "Cd3As2", "space_group": "I4_1/acd", "property": "relaxed structure and ground state", "method": {"name": "revPBE", "program": "dft", "in_general": "The crystal is relaxed with density functional theory in a plane-wave PAW code, using revPBE, a GGA functional, with spin. DFT starts from a learned potential's guess (PET-MAD or PET-OMat) where that lies near the starting structure, and from the starting structure too where the guess goes far. A few collinear magnetic orders are tried wherever a moment survives, and the relaxation keeps the starting symmetry unless such an order lowers it. All this is at 0 K, for perfectly ordered crystals, without zero-point energy, spin–orbit coupling, a Hubbard U or long-range dispersion forces."}, "structure": {"origin_choice": 2, "cell": {"a": 13.014, "c": 26.195}, "sites": [["Cd", "32g", 0.1063, 0.141, 0.3222], ["Cd", "32g", 0.1194, 0.1013, 0.0623], ["Cd", "32g", 0.1171, 0.1085, 0.6969], ["As", "16d", 0, 0.25, 0.2487], ["As", "16e", 0.2421, 0, 0.25], ["As", "32g", 0.0061, 0.0026, 0.6269]], "relaxed_in": "revPBE", "starting_structure": "a measured one from the Crystallography Open Database", "before_relaxation": {"space_group": "I4_1/acd", "origin_choice": 2, "cell": {"a": 12.633, "c": 25.427}, "sites": [["Cd", "32g", 0.1078, 0.1383, 0.3225], ["Cd", "32g", 0.1188, 0.1061, 0.0625], ["Cd", "32g", 0.1196, 0.1105, 0.6975], ["As", "16d", 0, 0.25, 0.2507], ["As", "16e", 0.2392, 0, 0.25], ["As", "32g", 0.0079, 0.004, 0.6268]]}}, "values": {"volume_Å3_per_atom": 27.73, "density_g_per_cm3": 5.83, "formation_energy_eV_per_atom": -0.105, "band_gap_eV": 0.0, "magnetic_order": "none"}, "measured": ["Measured at 100 K: a = 12.633 Å and c = 25.427 Å (Ali et al., Inorganic Chemistry, 2014; COD 4337945). The relaxed volume is 9.3% larger. In the measured cell, the relaxed fractional coordinates put every atom within 0.07 Å of its measured place."], "notes_on_the_results": {"notes": ["Relaxed Cd₃As₂: space group I4_1/acd, 80 atoms in the primitive cell, 27.73 Å³ per atom, 5.83 g/cm³", "Neighbours: Cd1 has 4 As (3 at 2.72 to 2.76 and 1 at 3.17 Å) [CdAs₄ tetrahedron, uneven bonds, angles 99 to 118°]. Cd2 has 4 As at 2.65 to 3.06 Å and 5 Cd at 3.33 to 3.59 Å [CdAs₄ tetrahedron, uneven bonds, angles 98 to 124°]. Cd3 has 4 As (3 at 2.70 to 2.75 and 1 at 3.12 Å) and 2 Cd at 3.43 and 3.48 Å [CdAs₄ tetrahedron, uneven bonds, angles 99 to 118°]. As1 has 6 Cd (2 at 2.75, 2 at 2.76 and 2 at 2.95 Å). As2 has 6 Cd (2 at 2.65, 2 at 2.70 and 2 at 3.17 Å). As3 has 6 Cd (4 at 2.68 to 2.73 and 2 at 3.06 to 3.12 Å).", "Formation energy: −0.105 eV per atom, from hcp Cd (space group P6_3/mmc) and grey As (space group R-3m).", "Magnetism: no moments. No lower state came from starting with parallel spins.", "Band gap (revPBE): none, or under 0.05 eV, as the valence and conduction bands touch or nearly do. The density of states at the Fermi level, averaged over about 0.1 eV, is under 0.02 per eV per atom."]}, "run_times": {"this_calculation": ["The learned potential PET-MAD, first guess at the structure, which DFT may not use (80 atoms): 16 s on 4 vCPUs (AMD EPYC).", "revPBE single point, 5 runs (80 atoms): from 38 s (16 k-points, light settings) to 1.9 min (75 k-points) on 16 vCPUs, summing to 5.4 min.", "revPBE relaxation (80 atoms, 3×3×3 k-mesh, 5 steps): 2.0 min on 16 vCPUs (AMD EPYC).", "revPBE single point with band energies, 2 runs (80 atoms, 3×3×3 k-mesh): 89 s (bands at 3 k-points) and 2.4 min (bands at 37 k-points) on 16 vCPUs.", "Together these used 3.0 vCPU-hours."]}}